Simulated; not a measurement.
{"material": "amorphous Nb₇₄Te₂₆ oxide", "family": "optical oxide films and glasses", "design": {"base": "Nb", "second": "Te", "second_percent": 26, "third": null, "third_percent": 0, "fourth": null, "fourth_percent": 0}, "nominal_atomic_percent": {"Nb": 21.96, "O": 70.33, "Te": 7.72}, "method": "One cell of this glass, which learned potentials quenched from the melt and DFT then relaxed. One cell's values scatter about the glass's. Springs kept the hot anions from pairing. So fast a quench leaves more disorder than a real glass has, and the composition may really crystallise or unmix. VASP then calculated the cells in r²SCAN+rVV10 at one k-point, without spin. A cell counts as relaxed if no force is over 0.15 eV/Å. A learned potential proposes how the ions follow a strain or a field, and directions in which it slides are pinned. That can leave one cell's modulus a fifth too high. The moduli are Voigt's averages, an upper bound. Neighbours are counted within 1.32 times the cation's usual distance to its three nearest anions, and their means are over the cations. The mean bond length averages each kind of bond's median. The formation energy is from the elements' crystals and molecules, whose runs had their own cutoff and k-meshes, with no correction. The electrons' responses are plain r²SCAN's. The spectrum is of independent electrons on a finer mesh, with the empty bands raised by HSE06's shift. Tauc's line is fitted where α is 30,000 to 200,000 per cm, and no gap is given where it ends well below the cells' lowest transitions. The index is at 633 nm, from ε∞ in a finite field, with that spectrum's dispersion.", "check_against_measurements": {"summary": "Against measurements on dense films and bulk glasses of oxides and oxynitrides, this method's mean error, and its root-mean-square error in a change, were: density 1% low and 5% (45 cases); Young's modulus 18% low and 21% (29 cases); index 1% high and 3% (34 cases); dielectric constant κ 3% low and 37% (76 cases); Tauc gap 13% low and 23% (31 cases, and 1 with no value). Over amorphous materials of all sorts, they were 1% high and 2% for 50 bond lengths, and 1% high and 13% for 53 coordination numbers. No formation energy or thermal conductivity was compared.", "properties": {"density": {"bar": "met", "least_change_taken_as_resolved": "12%"}, "Young's modulus": {"bar": "missed, with an error in a change of 21% (23% among films), against a bar of 11% and 64% for predicting no change", "least_change_taken_as_resolved": "26%"}, "refractive index": {"bar": "missed, with an error in a change of 4.1% among films, against a bar of 3.5% and 19% for predicting no change", "least_change_taken_as_resolved": "7%"}, "dielectric constant κ": {"bar": "missed, with an error in a change of 37% (45% among films), against a bar of 15% and 90% for predicting no change", "least_change_taken_as_resolved": "57%"}, "Tauc gap": {"bar": "missed, with an error in a change of 23%, against a bar of 9% and 39% for predicting no change", "least_change_taken_as_resolved": "26%"}, "mean bond length": {"bar": "missed, with an error in a change of 2.7% among films, against a bar of 2% and 22% for predicting no change", "least_change_taken_as_resolved": "4%"}, "mean coordination number": {"bar": "missed, with an error in a change of 13% (15% among films), against a bar of 10% and 69% for predicting no change", "least_change_taken_as_resolved": "17%"}}}, "atoms_in_the_cell": {"Nb": 22, "O": 69, "Te": 7}, "density_g_per_cm3": 4.401, "youngs_modulus_gpa": 58.013, "mean_coordination": 5.172, "mean_bond_length_angstrom": 1.956, "formation_energy_ev_per_atom": -2.471, "static_dielectric_constant": 22.714, "refractive_index": 2.13, "tauc_gap_ev": 3.753, "bulk_modulus_gpa": 35.952, "shear_modulus_gpa": 23.562, "electronic_dielectric_constant": 4.288, "hse06_gap_between_levels_at_gamma_ev": 3.623, "failures": [], "structure_from_the_learned_potential": {"cubic_cell_side_angstrom": 11.441, "positions_angstrom": {"Nb": [[8.569, 9.238, 4.214], [7.687, 5.95, 8.934], [0.521, 9.427, 3.744], [3.735, 11.143, 4.879], [0.428, 0.436, 9.156], [6.967, 6.085, 1.537], [0.456, 5.54, 5.157], [2.066, 2.416, 6.32], [3.508, 6.34, 6.696], [2.12, 4.965, 1.874], [7.783, 3.636, 11.032], [6.312, 6.522, 5.39], [10.393, 6.518, 2.263], [4.554, 3.982, 3.993], [10.085, 7.867, 7.312], [3.092, 10.1, 1.725], [1.559, 5.716, 9.636], [1.908, 9.35, 7.23], [3.966, 7.409, 0.03], [0.598, 8.883, 11.396], [6.309, 0.628, 3.538], [8.905, 0.073, 7.23]], "O": [[2.05, 5.391, 7.914], [1.039, 9.755, 1.752], [7.439, 10.573, 3.302], [10.483, 5.46, 3.939], [6.778, 4.173, 1.124], [10.384, 1.824, 9.379], [8.874, 5.673, 1.758], [1.89, 10.814, 8.405], [5.143, 7.393, 6.626], [10.363, 10.258, 3.662], [2.309, 0.954, 5.164], [0.951, 9.633, 5.613], [6.66, 2.133, 10.58], [9.405, 6.692, 8.653], [7.687, 9.666, 10.347], [5.229, 6.249, 0.611], [0.866, 1.813, 7.674], [3.519, 2.245, 7.378], [3.176, 3.564, 5.115], [3.544, 9.906, 6.206], [6.309, 1.006, 1.636], [9.776, 8.457, 5.592], [2.467, 10.109, 3.626], [2.574, 6.695, 1.233], [6.758, 7.49, 8.91], [7.887, 5.693, 10.788], [5.376, 11.188, 10.753], [2.929, 7.919, 7.798], [6.309, 4.534, 9.207], [7.423, 5.829, 6.745], [10.858, 6.243, 6.574], [8.588, 9.204, 7.852], [3.333, 6.387, 10.023], [1.312, 1.545, 10.542], [2.544, 9.068, 11.391], [7.137, 8.195, 5.006], [4.495, 4.789, 7.362], [8.531, 10.794, 5.64], [4.464, 8.824, 1.594], [7.559, 1.862, 4.451], [0.011, 4.409, 9.52], [7.259, 7.879, 0.948], [6.37, 2.646, 6.967], [5.048, 2.274, 3.598], [5.251, 8.646, 10.645], [3.344, 0.267, 1.021], [7.419, 0.008, 8.323], [9.072, 7.984, 3.019], [0.029, 10.394, 10.446], [0.307, 7.635, 3.532], [1.991, 4.354, 11.046], [0.696, 3.82, 5.832], [1.565, 3.006, 1.667], [0.224, 8.573, 7.912], [9.027, 1.934, 6.851], [0.773, 7.334, 10.197], [3.946, 4.45, 2.285], [1.691, 5.194, 3.593], [0.178, 5.397, 1.368], [4.651, 10.952, 3.153], [8.714, 3.939, 9.023], [9.229, 2.999, 0.304], [6.351, 4.343, 4.828], [1.986, 6.702, 5.645], [10.736, 7.985, 0.915], [4.417, 5.886, 4.925], [6.487, 6.313, 3.279], [5.438, 0.309, 5.321], [10.631, 11.104, 7.908]], "Te": [[5.14, 3.295, 8.318], [10.353, 3.362, 8.269], [6.843, 9.501, 8.636], [7.747, 3.247, 5.723], [6.44, 9.552, 0.424], [5.149, 1.383, 0.147], [0.548, 3.04, 0.059]]}}, "structure_relaxed_by_dft": {"cubic_cell_side_angstrom": 11.509, "positions_angstrom": {"Nb": [[8.626, 9.285, 4.243], [7.716, 5.976, 8.976], [0.539, 9.455, 3.771], [3.73, 11.207, 4.917], [0.432, 0.447, 9.184], [7.006, 6.127, 1.538], [0.458, 5.592, 5.162], [2.044, 2.474, 6.355], [3.537, 6.381, 6.719], [2.145, 4.991, 1.886], [7.833, 3.672, 11.106], [6.352, 6.557, 5.402], [10.473, 6.573, 2.268], [4.592, 3.985, 4.028], [10.127, 7.92, 7.351], [3.14, 10.152, 1.772], [1.576, 5.78, 9.68], [1.911, 9.38, 7.266], [3.986, 7.451, 0.036], [0.642, 8.954, 11.478], [6.324, 0.596, 3.57], [8.903, 0.069, 7.28]], "O": [[2.076, 5.451, 7.958], [1.103, 9.776, 1.779], [7.474, 10.619, 3.343], [10.543, 5.501, 3.947], [6.838, 4.216, 1.149], [10.5, 1.902, 9.444], [8.941, 5.78, 1.711], [1.865, 10.859, 8.42], [5.168, 7.451, 6.631], [10.448, 10.283, 3.668], [2.354, 0.984, 5.232], [0.957, 9.634, 5.639], [6.709, 2.147, 10.719], [9.442, 6.69, 8.65], [7.669, 9.694, 10.37], [5.263, 6.301, 0.633], [0.863, 1.735, 7.666], [3.447, 2.413, 7.496], [3.2, 3.579, 5.148], [3.527, 9.956, 6.23], [6.314, 1.012, 1.679], [9.827, 8.53, 5.64], [2.479, 10.18, 3.672], [2.636, 6.725, 1.276], [6.785, 7.513, 8.953], [7.887, 5.732, 10.839], [5.428, 11.282, 10.848], [2.944, 7.957, 7.838], [6.38, 4.51, 9.222], [7.441, 5.868, 6.774], [10.941, 6.331, 6.569], [8.597, 9.23, 7.897], [3.353, 6.41, 10.103], [1.354, 1.587, 10.553], [2.585, 9.085, 11.476], [7.2, 8.225, 5.021], [4.55, 4.855, 7.434], [8.619, 10.849, 5.672], [4.534, 8.884, 1.599], [7.567, 1.846, 4.502], [0.021, 4.47, 9.558], [7.3, 7.935, 0.941], [6.348, 2.696, 6.949], [5.065, 2.264, 3.657], [5.277, 8.689, 10.731], [3.356, 0.23, 1.021], [7.386, 11.468, 8.329], [9.15, 8.038, 3.048], [0.107, 10.484, 10.534], [0.324, 7.65, 3.573], [1.989, 4.404, 11.093], [0.698, 3.875, 5.887], [1.64, 3.027, 1.615], [0.202, 8.638, 7.948], [8.999, 1.928, 6.939], [0.813, 7.405, 10.257], [3.972, 4.48, 2.329], [1.679, 5.193, 3.609], [0.209, 5.441, 1.405], [4.662, 11.014, 3.172], [8.789, 3.971, 9.109], [9.285, 3.066, 0.311], [6.408, 4.361, 4.834], [2.027, 6.724, 5.661], [10.855, 8.037, 0.935], [4.461, 5.897, 4.966], [6.535, 6.336, 3.29], [5.465, 0.255, 5.344], [10.601, 11.184, 8.069]], "Te": [[5.163, 3.329, 8.341], [10.417, 3.426, 8.348], [6.851, 9.522, 8.662], [7.766, 3.241, 5.744], [6.479, 9.59, 0.419], [5.192, 1.395, 0.172], [0.601, 3.058, 0.028]]}}, "run_times": ["melt and quench on the learned potential PET-MAD-S 1.6 (with VASP's single points, to correct its pressure), 6 runs (98 to 101 atoms): 7,244 to 8,759 s each on 4 vCPUs (AMD EPYC).", "r²SCAN+rVV10 relaxation in VASP, 6 runs (98 to 101 atoms): 591 to 1,454 s each on 16 vCPUs (AMD EPYC, Intel Xeon).", "r²SCAN response to a field in VASP, 4 runs (98 to 101 atoms): 3,383 to 5,213 s each on 16 vCPUs (AMD EPYC).", "r²SCAN response to a field in VASP (again, by damped steps, as the Born charges had missed their sum rule), 2 runs (101 atoms): 5,573 to 8,773 s each on 16 vCPUs (AMD EPYC, Intel Xeon).", "r²SCAN+rVV10 force constants in VASP, 4 runs (98 to 101 atoms): 537 to 1,259 s each on 16 vCPUs (AMD EPYC, Intel Xeon).", "r²SCAN+rVV10 elastic constants in VASP, 6 runs (98 to 101 atoms): 1,009 to 1,679 s each on 16 vCPUs (AMD EPYC, Intel Xeon).", "HSE06 levels in VASP, 4 runs (98 to 101 atoms): 355 to 476 s each on 16 vCPUs (AMD EPYC).", "r²SCAN optical spectrum in VASP, 4 runs (98 to 101 atoms): 955 to 1,503 s each on 16 vCPUs (AMD EPYC, Intel Xeon)."]}